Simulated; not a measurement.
{"step": "SiCl4* → SiCl3* + Cl*", "face": "NbSi₂(10-12)", "about": "Part of a network of reactions for the thermal atomic layer deposition of NbSi2 on itself. The slab was cut from the crystal at rev-vdW-DF2's lattice (a = 4.810, c = 6.607 Å), and is 7.6 Å thick, with its lowest 52% of atoms held and Si outermost. In rev-vdW-DF2 it had the lowest surface energy, by only 1 to 3%, of 24 endings of 6 low-index faces that aren't polar, each in its smallest cell, at chemical potentials midway between those of the film's equilibria with its two neighbouring solids. In rev-vdW-DF2's tests of this slab with Cl, CO and an adatom, a finer k-mesh than the energies' moved an energy of adsorption by up to 0.006 eV (0.5%), a wider cell (where the site was the same) by 0.01 eV (1.0%), and more held layers by 0.03 eV (2.5%), where the percentages are of those energies' mean size.", "method": "Plane-wave PAW DFT in our DFT code. rev-vdW-DF2 made the structures and vibrations, from starts that learned potentials proposed, and r²SCAN+rVV10, optB88-vdW and RPBE are single points on those structures. optB88-vdW is close kin to rev-vdW-DF2, so their agreement shows little, and RPBE has no dispersion, so it binds large fragments too weakly. A star marks what is adsorbed. Each fragment is alone in its cell on a clean face, where a film that grows is crowded and rough. Energies are electronic, with no zero-point energy unless they say so. The slab is Nb27Si60, with its lowest 45 atoms held, in a cell of 1.53 nm² by 27.5 Å, with a dipole correction. Its k-mesh is 2×2 shifted for structures and 3×3 shifted for energies, which are extrapolated from a Gaussian smearing of 0.2 eV. Each energy had a search for lower electronic states. rev-vdW-DF2's also tested for a magnet, and the other methods have spin only where it found one. Wavenumbers are with the slab held still, so by the reduced mass the stretch of a bond to one of its atoms is too low, by up to about half where that atom is much the lighter. Reactants and products are each at their lowest found, and apart, from runs that aren't among those timed here. For a metal complex that any cycle doses, a whole silane, H2, O2, O3 and N2O, that is only among the forms in which it lands from the gas. Free molecules and solids were relaxed in rev-vdW-DF2 too, in cells and meshes of their own, and each method has one cutoff for them and the slab. Atoms count as bonded within 1.22 times the sum of their covalent radii plus 0.1 Å, and hollows of different stacking aren't told apart.", "search": "The learned potential PET-MAD began 18 scans and 40 guesses with the bonds half made, and refined the lowest, which it also tried at 24 other places. Another learned potential climbed from 32 copies of the lowest tops. DFT tried 3 of the lowest paths, and a lower one may exist. Moves between sites and conformers are taken to be faster than the step. One calculator jumped between all these structures, which is the likely cause of any warning on its trajectory's energy.", "known_errors": ["Against 15 barriers of small molecules on Ru, Rh, Ir and NiAl, derived from measurements (three are those of functionals that match molecular beams, one of them RPBE), the mean absolute error was 0.41 eV (46% of the mean size) in rev-vdW-DF2, 0.50 (55%) in r²SCAN+rVV10, 0.35 (39%) in optB88-vdW and 0.16 (18%) in RPBE. On average rev-vdW-DF2 put the 7 from the gas 0.56 eV (77%) too low, the 5 splittings on the surface 0.29 eV (31%) too low and the 3 recombinations 0.28 eV (22%) too high. In rev-vdW-DF2, 29 differences between them of over 0.2 eV (0.87 on average) were 58% off, and 86% had the right sign. So rev-vdW-DF2 missed our pass mark (0.2 eV and 25%, with differences under 50% off and 85% right in sign). RPBE met it. Trends between faces are barely tested. No measured case had a halogen, a precursor or a large ligand, or was on Mo or a silicide.", "A random 162 steps were searched again on PET-MAD alone, about three times as hard and from another seed. In rev-vdW-DF2 its top was over 0.1 eV lower (about 14% of a typical barrier) in 24, and that much higher in 11. Only 10 of the lower ones were converged saddles that lead to the products, and those were at most 0.5 eV lower.", "As a test of the program alone, VASP made r²SCAN+rVV10 single points on the same structures for 1099 steps of smaller fragments without spin. Its barriers differed from our DFT code's by a mean 0.004 eV (0.6% of their mean size), and by at most 0.03."], "outcome": "The top is a saddle that was converged on DFT's forces, with a negative curvature along its mode. DFT relaxations from its two sides gave the structures before and after it. Those could stop at 0.05 eV/Å, so either may be a shelf and no true minimum.", "top_above_the_reactants_eV": {"rev-vdW-DF2": 0.45, "r²SCAN+rVV10": 0.53, "optB88-vdW": 0.5, "RPBE": 0.76, "range": "0.31 eV, 55% of their mean size (0.08 eV without RPBE)"}, "top_above_the_free_molecule_eV": {"rev-vdW-DF2": 0.04, "r²SCAN+rVV10": 0.12, "optB88-vdW": -0.02, "RPBE": 0.98, "range": "1.00 eV, 345% of their mean size (0.14 eV without RPBE)", "signs": "too near zero to tell"}, "reaction_energy_eV": {"rev-vdW-DF2": -1.19, "r²SCAN+rVV10": -1.1, "optB88-vdW": -1.06, "RPBE": -0.57, "range": "0.62 eV, 63% of their mean size (0.13 eV without RPBE)", "signs": "agree"}, "rates": {"about": "By transition-state theory, at kT/h over the highest in free energy of the top and the two sides, with no tunnelling, diffusion or count of equivalent paths. Where two fragments meet, a constant is per site, and is to be multiplied by both coverages. The adsorbate's atoms vibrate harmonically on a rigid slab, with imaginary modes and those under 50 cm⁻¹ raised to that, which understates the entropy of what is loosely bound.", "°C": [200, 300, 400], "forward": {"rev-vdW-DF2_zero_point_change_to_the_top_eV": -0.02, "rev-vdW-DF2_prefactor_over_the_top_at_300_°C_per_s": "1.4e+12", "log10_rate_constant_per_s": {"rev-vdW-DF2": [7.6, 8.4, 9.0], "r²SCAN+rVV10": [6.7, 7.7, 8.3], "optB88-vdW": [7.1, 8.0, 8.6], "RPBE": [4.3, 5.7, 6.6], "range": [3.3, 2.7, 2.4], "range_without_RPBE": [0.9, 0.7, 0.7]}}, "backward": {"rev-vdW-DF2_zero_point_change_to_the_top_eV": 0.0, "rev-vdW-DF2_prefactor_over_the_top_at_300_°C_per_s": "4.1e+12", "log10_rate_constant_per_s": {"rev-vdW-DF2": [-4.9, -1.8, 0.3], "r²SCAN+rVV10": [-4.9, -1.8, 0.3], "optB88-vdW": [-4.0, -1.1, 0.9], "RPBE": [-1.7, 0.8, 2.6], "range": [3.2, 2.6, 2.3], "range_without_RPBE": [0.9, 0.7, 0.6]}}, "from_the_gas": {"about": "Of an ideal gas that is trapped at every collision, and then either leaves or takes this step, on 15 sites a nm².", "collisions_per_site_and_s_at_10_Pa": [6200.0, 5600.0, 5200.0], "log10_chance_per_collision": {"rev-vdW-DF2": [-4.4, -4.1, -3.9], "r²SCAN+rVV10": [-5.2, -4.8, -4.5], "optB88-vdW": [-3.7, -3.6, -3.4], "RPBE": [-14.4, -12.4, -10.9], "range": [10.7, 8.8, 7.5], "range_without_RPBE": [1.5, 1.2, 1.1]}}}, "in_rev-vdW-DF2": {"apart": {"SiCl4*": "no bond to the slab", "Cl*": "Cl to 1 Nb and 1 Si", "SiCl3*": "Si to 1 Nb; Cl to 1 Nb"}, "along_the_path": {"before": {"eV_against_the_top_on_the_structures_mesh": -0.4, "parting_Si2–Cl5_Å": 2.04, "bonded": "no bond to the slab"}, "top": {"eV_against_the_top_on_the_structures_mesh": 0.0, "parting_Si2–Cl5_Å": 2.17, "bonded": "Si to 1 Si; Cl to 1 Nb"}, "after": {"eV_against_the_top_on_the_structures_mesh": -1.02, "parting_Si2–Cl5_Å": 3.61, "bonded": "Si to 1 Si; Cl to 1 Nb and 1 Si"}}, "at_the_top": {"bonds_to_the_slab_Å": {"Si2–Si(s)": [2.85], "Cl5–Nb(s)": [2.75]}, "own_bonds_Å": {"Cl1–Si2": 2.07, "Si2–Cl3": 2.08, "Si2–Cl4": 2.07, "Si2–Cl5": 2.17}, "bader_charge_e": -0.28, "bader_charges_e": {"Cl1": -0.71, "Si2": 2.58, "Cl3": -0.71, "Cl4": -0.72, "Cl5": -0.71}, "work_function_eV": {"clean": 4.98, "with_it": 5.26}, "d_band_centre_of_the_bonded_atoms_when_clean_eV": 0.64, "largest_move_of_a_slab_atom_Å": 0.14, "wavenumbers_cm-1": "85i 22 33 47 67 74 121 131 175 205 226 302 458 494 547", "structure_Å": "Cl1 0.00 0.00 2.79; Si2 -2.05 0.31 2.79; Cl3 -2.33 0.83 4.79; Cl4 -3.28 -1.35 2.65; Cl5 -2.85 2.18 2.03; Si(s) -1.71 -0.15 0.00; Nb(s) -3.29 1.86 -0.66"}}, "notes": ["SiCl4* is taken as it lands from the gas, with no full bond from its Si to the slab. A form with one may be much lower, and may be the one in which it lands on another face.", "In RPBE the reactant lies above the free molecule at this structure, so that method's rates here mean little."], "run_times": ["a search for a fragment's poses with the learned potential PET-MAD (92 atoms): 521 s on 16 vCPUs (AMD EPYC).", "a search for a step's saddles with the learned potential PET-MAD (92 atoms): 1,234 s on 16 vCPUs (AMD EPYC).", "rev-vdW-DF2 search for a saddle and its ends in our DFT code, with the learned potential PET-MAD choosing the steps, 2 runs (92 atoms): 711 to 1,055 s each on 16 vCPUs (AMD EPYC).", "rev-vdW-DF2 relaxation of a slab in our DFT code (87 atoms): 33 s on 16 vCPUs (AMD EPYC).", "rev-vdW-DF2 single point on a slab in our DFT code, with a search for lower electronic states, 3 runs (87 to 92 atoms): 26 to 355 s each on 16 vCPUs (AMD EPYC).", "r²SCAN+rVV10 single point on a slab in our DFT code, with a search for lower electronic states, 2 runs (87 to 92 atoms): 167 to 203 s each on 16 vCPUs (AMD EPYC).", "optB88-vdW single point on a slab in our DFT code, with a search for lower electronic states, 2 runs (87 to 92 atoms): 63 to 82 s each on 16 vCPUs (AMD EPYC).", "RPBE single point on a slab in our DFT code, with a search for lower electronic states, 2 runs (87 to 92 atoms): 49 to 55 s each on 16 vCPUs (AMD EPYC).", "searches for saddles and their ends with a learned potential, and not DFT (92 atoms): 18 s on one shared H100.", "rev-vdW-DF2 force constants of an adsorbate by finite differences in our DFT code (92 atoms): 595 s on 16 vCPUs (AMD EPYC)."]}